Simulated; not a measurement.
{"material": "A free film of monoclinic (P2₁/c) ZrO2 with (-111) faces, 6 layers of cations thick, at its crystal's own lattice, bare, doped with 1 × (2 La for Zr and 1 O vacancy) in the cell", "series": ["A free film of a compound in the phase monoclinic (P2₁/c) with (-111) faces, 6 layers of cations thick, at its crystal's own lattice, bare, doped with 1 × (2 La for the host's cation and 1 O vacancy) in the cell. What changes is the compound.", "A free film of monoclinic (P2₁/c) ZrO2 with (-111) faces, 6 layers of cations thick, at its crystal's own lattice, bare, doped with 1 × (a dopant's neutral group) in the cell. What changes is the dopant.", "A free film of monoclinic (P2₁/c) ZrO2 with (-111) faces, 6 layers of cations thick, at its crystal's own lattice, with both faces ended alike, doped with 1 × (2 La for Zr and 1 O vacancy) in the cell. What changes is the ending.", "A free film of monoclinic (P2₁/c) ZrO2 with (-111) faces, 6 layers of cations thick, at its crystal's own lattice, bare, doped with 1 × (2 La for Zr and 1 O vacancy) in the cell. What changes is the cell, in which a larger one dilutes the dopants.", "A free film of ZrO2, 6 layers of cations thick, with 4 in each, at its crystal's own lattice, doped with 1 × (2 La for Zr and 1 O vacancy) in the cell. What changes is the phase and its face."], "method": "Plane-wave PAW DFT in VASP 6.6.1, with static nuclei and a 600 eV cutoff, on a neutral periodic film of Zr22La2O47 with 14 Å of vacuum and a dipole correction. It was cut from the crystal's r²SCAN+rVV10 structure (indexed on a cell of 5.130, 5.234 and 5.291 Å at 90.0°, 99.1° and 90.0°), with a face of 6.760 × 7.328 Å at 63.6°. Energies are on a 1×2 k-mesh that is shifted off Γ. Levels are on a 2×2 one with Γ, which can miss a band's edge, and so are HSE06's energies, as differences from r²SCAN+rVV10's. One-shot HSE06 is HSE06's energy and levels on r²SCAN+rVV10's orbitals, without self-consistency. There is no vibrational energy, substrate or electrode. The cell has 24 cation sites, 4 in each layer, so the dopants aren't dilute. At each depth the learned potential PET-MAD, with an electrostatic term of ours, searched their sites and surroundings, from the undoped film's r²SCAN+rVV10 structure. The dopants stay in the named layers of cations, or for an anion beside them, and anything that only balances their charge may lie about a layer further. The middle is only 2 layers under a face's, so it isn't the bulk. It is both central layers, which dopants may share, so the sign of the vacuum's step there can depend on which the search took. r²SCAN+rVV10 relaxed the lowest few, with every atom free and steps from PET-MAD, and the other functionals' values are single points on the lowest that keeps the phase, or failing that the lowest. For the solution energy the undoped film takes up 2 cations of hexagonal La2O3 and gives off 2 cations of monoclinic ZrO2. By our own mark, a doped film keeps its phase if the bonds of the half of its cations that lie furthest from the dopants are, as vectors, within 0.16 Å of the undoped film's on average.", "known_errors": ["r²SCAN+rVV10's segregation energies, against 4 estimated from annealed surfaces (Y in ZrO2 and Al2O3, Ca in MgO and Mg in Al2O3): 143% off on average (our mark is 50%), and 3 are too large in size; 4 of 4 have the right sign. This missed our marks. Their trends across dopants, and the solution energies, are unchecked.", "The crystals' ionisation energies in HSE06, one-shot or self-consistent, against 9 from photoemission on oxides and GaN: 7% off on average (our mark is 10%), and 3 are too large in size; the changes between them are 71% off (mark 50%), and 24 of 27 go the right way. This missed our marks.", "A search with twice the effort, from another seed, found a lower form, by over 0.05 eV a cell, in 3 of 35 of the dopants' depths that keep their phase. The largest gain was 1.05 eV a cell, or 70% of their mean solution energy.", "In PBEsol, Quantum ESPRESSO's energies for each area differ from VASP's by 1.1% on average, in 82 of our bare films.", "On average over the 319 of our bare ZrO2 films that had both, one-shot HSE06 differs from self-consistent HSE06 by 0.2% in the energy for each area, +0.05 eV (+0.6%) in the ionisation energy and +0.12 eV (+2.4%) in the gap.", "A dopant's own empty level may be further off. One-shot gaps are wider than self-consistent ones by 10% in TiO2, 32% in CeO2, and within 5% of them in our other compounds that had both.", "A doped film often has several nearly tied forms, and which is lowest can change the vacuum's step by 1 eV, or as much as its whole size."], "doubts": ["Some of these results are doubtful; see the notes after them."], "thickness_at_the_crystal's_density_nm": 1.9, "segregation_energy_eV_per_La": {"about": "The film's energy with the dopants there, over that with them in its middle.", "in the top layer": {"r²SCAN+rVV10": -1.388, "r²SCAN": -1.409, "PBEsol": -1.345, "LDA": -1.367, "one-shot HSE06": -1.468, "methods_agree_on_the_sign": "yes"}, "in the second layer": {"r²SCAN+rVV10": -0.372, "r²SCAN": -0.344, "PBEsol": -0.39, "LDA": -0.481, "one-shot HSE06": -0.396, "methods_agree_on_the_sign": "yes"}}, "about_the_edges": "Against the vacuum beside each face. The film's own edges are its last filled and first empty levels, wherever in the film they lie.", "the_undoped_film's_own_edges_eV": {"r²SCAN+rVV10": {"top": {"ionisation_energy": 6.85, "electron_affinity": 2.96}, "bottom": {"ionisation_energy": 6.85, "electron_affinity": 2.95}, "gap": 3.89}, "one-shot HSE06": {"top": {"ionisation_energy": 7.6, "electron_affinity": 2.52}, "bottom": {"ionisation_energy": 7.59, "electron_affinity": 2.52}, "gap": 5.08}}, "about_the_sites": "Coordinations are Hoppe's effective ones, with their weighted bond lengths, and charges are Bader's. A vacancy's place is the undoped film's O site that is left over when the others are paired with the doped film's anions. Those often move so that two or more sites share the vacancy, and another of them, a few Å away, could then as well have been given.", "with_the_dopants": {"in the top layer": {"search": "PET-MAD relaxed 803 starts, of which 0 left the phase, and r²SCAN+rVV10 relaxed 1. Of PET-MAD's starts, 7 came from the forms that like dopants or hosts take.", "r²SCAN+rVV10_change_in_the_bonds_far_from_them_A": 0.01, "that_change_in_each_layer_from_the_top_A": [0.54, 0.09, 0.02, 0.01, 0.0, 0.0], "solution_energy_eV_per_La": {"r²SCAN+rVV10": -0.482, "r²SCAN": -0.475, "PBEsol": -0.524, "LDA": -0.61, "one-shot HSE06": -0.559, "methods_agree_on_the_sign": "yes"}, "change_from_the_undoped_film_in_the_top's_vacuum_over_the_bottom's_eV": {"r²SCAN+rVV10": -1.5, "r²SCAN": -1.51, "PBEsol": -1.45, "LDA": -1.46}, "the_film's_own_edges_eV": {"r²SCAN+rVV10": {"top": {"ionisation_energy": 5.35, "electron_affinity": 1.46}, "bottom": {"ionisation_energy": 6.85, "electron_affinity": 2.96}, "gap": 3.89}, "one-shot HSE06": {"top": {"ionisation_energy": 6.1, "electron_affinity": 1.04}, "bottom": {"ionisation_energy": 7.6, "electron_affinity": 2.54}, "gap": 5.06}}, "r²SCAN+rVV10_sites": [{"what": "La", "depth_under_the_top_layer_A": -0.29, "coordination": 5.9, "bond_A": 2.392, "bader_charge_e": 2.14}, {"what": "La", "depth_under_the_top_layer_A": -0.53, "distances_to_those_before_A": [3.65], "coordination": 5.0, "bond_A": 2.334, "bader_charge_e": 2.13}, {"what": "O vacancy", "depth_under_the_top_layer_A": -1.13, "distances_to_those_before_A": [3.68, 1.99]}]}, "in the second layer": {"search": "PET-MAD relaxed 877 starts, of which 2 left the phase, and r²SCAN+rVV10 relaxed 7. Of PET-MAD's starts, 11 came from the forms that like dopants or hosts take. The others ended +0.17, +0.21, +0.32, +0.32, +0.33 and +0.42 eV from this one.", "r²SCAN+rVV10_change_in_the_bonds_far_from_them_A": 0.05, "that_change_in_each_layer_from_the_top_A": [0.8, 0.64, 0.18, 0.07, 0.04, 0.03], "solution_energy_eV_per_La": {"r²SCAN+rVV10": 0.534, "r²SCAN": 0.589, "PBEsol": 0.432, "LDA": 0.276, "one-shot HSE06": 0.513, "methods_agree_on_the_sign": "yes"}, "change_from_the_undoped_film_in_the_top's_vacuum_over_the_bottom's_eV": {"r²SCAN+rVV10": -0.02, "r²SCAN": -0.02, "PBEsol": -0.05, "LDA": -0.04}, "the_film's_own_edges_eV": {"r²SCAN+rVV10": {"top": {"ionisation_energy": 6.82, "electron_affinity": 2.84}, "bottom": {"ionisation_energy": 6.84, "electron_affinity": 2.86}, "gap": 3.98}, "one-shot HSE06": {"top": {"ionisation_energy": 7.57, "electron_affinity": 2.39}, "bottom": {"ionisation_energy": 7.59, "electron_affinity": 2.41}, "gap": 5.18}}, "r²SCAN+rVV10_sites": [{"what": "La", "depth_under_the_top_layer_A": 3.01, "coordination": 7.3, "bond_A": 2.411, "bader_charge_e": 2.13}, {"what": "La", "depth_under_the_top_layer_A": 3.21, "distances_to_those_before_A": [3.65], "coordination": 7.1, "bond_A": 2.407, "bader_charge_e": 2.14}, {"what": "O vacancy", "depth_under_the_top_layer_A": -0.38, "distances_to_those_before_A": [4.91, 4.7]}]}, "in the middle": {"search": "PET-MAD relaxed 882 starts, of which 38 left the phase, and r²SCAN+rVV10 relaxed 3. Of PET-MAD's starts, 9 came from the forms that like dopants or hosts take. The others ended +0.04 and +0.16 eV from this one.", "r²SCAN+rVV10_change_in_the_bonds_far_from_them_A": 0.07, "that_change_in_each_layer_from_the_top_A": [0.03, 0.04, 0.25, 0.63, 0.21, 0.15], "solution_energy_eV_per_La": {"r²SCAN+rVV10": 0.906, "r²SCAN": 0.933, "PBEsol": 0.822, "LDA": 0.757, "one-shot HSE06": 0.909, "methods_agree_on_the_sign": "yes"}, "change_from_the_undoped_film_in_the_top's_vacuum_over_the_bottom's_eV": {"r²SCAN+rVV10": -0.34, "r²SCAN": -0.34, "PBEsol": -0.31, "LDA": -0.31}, "the_film's_own_edges_eV": {"r²SCAN+rVV10": {"top": {"ionisation_energy": 6.54, "electron_affinity": 3.23}, "bottom": {"ionisation_energy": 6.87, "electron_affinity": 3.56}, "gap": 3.31}, "one-shot HSE06": {"top": {"ionisation_energy": 7.29, "electron_affinity": 2.78}, "bottom": {"ionisation_energy": 7.62, "electron_affinity": 3.12}, "gap": 4.51}}, "r²SCAN+rVV10_sites": [{"what": "La", "depth_under_the_top_layer_A": 9.67, "coordination": 6.0, "bond_A": 2.365, "bader_charge_e": 2.12}, {"what": "La", "depth_under_the_top_layer_A": 9.42, "distances_to_those_before_A": [3.65], "coordination": 7.2, "bond_A": 2.453, "bader_charge_e": 2.14}, {"what": "O vacancy", "depth_under_the_top_layer_A": 9.76, "distances_to_those_before_A": [2.19, 1.65]}]}}, "r²SCAN+rVV10_structure_with_the_dopants_in_the_top_layer": {"cell_A": [[6.76, 0.0, 0.0], [3.255, 6.566, 0.0], [0.0, 0.0, 32.2]], "fractional_positions": {"O": "0.3322 0.4820 0.7826; 0.8326 0.9660 0.7782; 0.1065 0.1729 0.7718; 0.8235 0.5692 0.7625; 0.4850 0.1635 0.7253; 0.0576 0.6946 0.7174; 0.4597 0.7808 0.7131; 0.8004 0.2303 0.6896; 0.1487 0.3546 0.6772; 0.7206 0.8756 0.6677; 0.3992 0.5195 0.6545; 0.1274 0.8961 0.6452; 0.8034 0.5447 0.6283; 0.3621 0.0686 0.6236; 0.7247 0.1856 0.6110; 0.1032 0.5975 0.5887; 0.4600 0.7197 0.5781; 0.0200 0.2418 0.5719; 0.7028 0.8897 0.5576; 0.4258 0.2655 0.5448; 0.1082 0.9128 0.5301; 0.6679 0.4356 0.5239; 0.0245 0.5586 0.5120; 0.4076 0.9643 0.4915; 0.7647 0.0872 0.4793; 0.3249 0.6097 0.4732; 0.0065 0.2577 0.4587; 0.7295 0.6324 0.4458; 0.4124 0.2806 0.4318; 0.9717 0.8030 0.4255; 0.3292 0.9271 0.4138; 0.7089 0.3338 0.3923; 0.0714 0.4526 0.3810; 0.6276 0.9793 0.3748; 0.3134 0.6238 0.3611; 0.0342 0.0021 0.3476; 0.7208 0.6493 0.3333; 0.2757 0.1729 0.3264; 0.6343 0.2847 0.3144; 0.0245 0.6973 0.2949; 0.3761 0.8273 0.2840; 0.9305 0.3515 0.2778; 0.6073 0.9958 0.2535; 0.3389 0.3581 0.2453; 0.0401 0.0253 0.2340; 0.5739 0.5367 0.2309; 0.9521 0.6688 0.2174", "La": "0.2093 0.8313 0.7679; 0.7073 0.3096 0.7606", "Zr": "0.1640 0.3867 0.7447; 0.7240 0.8415 0.7330; 0.5196 0.2125 0.6604; 0.0463 0.6564 0.6502; 0.4787 0.7604 0.6482; 0.9980 0.2077 0.6397; 0.8206 0.5790 0.5615; 0.3464 0.0269 0.5539; 0.7821 0.1278 0.5484; 0.3079 0.5763 0.5398; 0.1267 0.9472 0.4629; 0.6512 0.3938 0.4549; 0.0853 0.4963 0.4500; 0.6098 0.9431 0.4419; 0.4296 0.3147 0.3651; 0.9551 0.7636 0.3568; 0.3947 0.8590 0.3507; 0.9127 0.3152 0.3435; 0.2535 0.1306 0.2618; 0.7432 0.6810 0.2617; 0.6941 0.2389 0.2532; 0.2073 0.6823 0.2448"}}, "notes_on_the_results": {"doubts": ["With the dopants in the second layer, the O vacancy has ended at or partly at the top face, so the values there include its own segregation."]}, "run_times": ["a crystal's r²SCAN+rVV10 relaxation in VASP, with steps from PET-MAD (12 atoms): 274 s on 16 vCPUs (AMD EPYC).", "a search of the faces with the learned potential PET-MAD, 2 runs (72 atoms): 107 to 313 s each on 16 vCPUs (Intel Xeon).", "a film's r²SCAN+rVV10 relaxation in VASP, with steps from PET-MAD, 17 runs (71 to 72 atoms): 894 to 2,752 s each on 16 vCPUs (AMD EPYC, Intel Xeon).", "a search of the dopants' sites with the learned potential PET-MAD, 12 runs (71 atoms): 246 to 572 s each on 32 vCPUs (AMD EPYC, Intel Xeon).", "a search of the dopants' sites with the learned potential PET-MAD, 6 runs (71 atoms): 95 to 154 s each on 8 vCPUs (AMD EPYC, Intel Xeon).", "a film's single points in VASP, in r²SCAN+rVV10, r²SCAN, PBEsol and the LDA, with Bader's charges by critic2, 4 runs (71 to 72 atoms): 1,437 to 2,676 s each on 16 vCPUs (AMD EPYC, Intel Xeon).", "a film's one-shot HSE06 single point in VASP, after one in r²SCAN+rVV10, 4 runs (71 to 72 atoms): 1,086 to 1,960 s each on 32 vCPUs (AMD EPYC, Intel Xeon).", "a crystal's single points in VASP, in r²SCAN+rVV10, r²SCAN, PBEsol and the LDA, with Bader's charges by critic2, 2 runs (5 to 12 atoms): 186 to 253 s each on 8 vCPUs (AMD EPYC).", "a crystal's one-shot HSE06 single point in VASP, after one in r²SCAN+rVV10, 3 runs (5 to 12 atoms): 155 to 276 s each on 8 vCPUs (AMD EPYC).", "a crystal's r²SCAN+rVV10 relaxation in VASP, with steps from PET-MAD (5 atoms): 461 s on 8 vCPUs (AMD EPYC).", "a crystal's single points in VASP, in r²SCAN+rVV10, r²SCAN, PBEsol and the LDA, with Bader's charges by critic2 (12 atoms): 179 s on 16 vCPUs (AMD EPYC)."]}